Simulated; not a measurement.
{"formula": "CrCo7", "space_group": "Fm-3m", "property": "magnetic ground state among collinear orders", "method": {"name": "r²SCAN", "program": "dft", "known_error": "On metals of V to Ni other than oxides and halides in our tests, it told rightly whether a magnet has a net moment or is an antiferromagnet in 82 of 96, made strong magnets' net moments 14% too large on average, and gave moments to 13 of 22 that have no magnetic order. Its competing phases and elements may have used any of our builds. Put on one zero, their energies agreed within 0.13 meV per atom in nine of ten, but about one magnetic run in fifty ended in another state."}, "notes": ["The moments are spins alone, and a site's is that within a sphere whose radius is about 0.4 of its atom's shortest bond.", "A label such as Co1 counts that element's sites, in the structure's order.", "Moments that are too large can reverse the polarisation's sign, as they do in iron.", "r²SCAN puts the magnetic metals Cr, Fe and Co too low in energy beside many of their compounds, so one that has been made can seem unstable, most of all where that element is among its competing phases.", "In our tests r²SCAN made most magnetic metals' net moments too large, a few by over half. A weak moment can be several times too large, and even a large one may not be real."], "caution": "Some of these results are doubtful; see the notes after them.", "structure": {"cell": {"a": 7.078}, "sites": [["Cr", "4a", 0, 0, 0], ["Co", "4b", 0.5, 0.5, 0.5], ["Co", "24d", 0, 0.25, 0.25]], "relaxed_in": "r²SCAN", "starting_structure": "a calculated one from the Alexandria database"}, "values": {"magnetic_order": "ferrimagnetic", "kind_of_order_is_decided_in_this_method": true, "net_moment_μB_per_formula_unit": 8.71, "magnetisation_T": 1.15, "site_moments_μB": {"Cr": -2.85, "Co1": 2.03, "Co2": 1.75}, "spin_polarisation_at_fermi_level_percent": -83, "list_of_orders": [{"order": "the ground state's order (spins opposed in all of the Co2–Cr pairs at 2.50 Å and none of the Co1–Co2 pairs at 2.50 Å)", "energy_meV_per_magnetic_atom": -9.6}, {"order": "parallel spins (2.3 μB on Cr)", "energy_meV_per_magnetic_atom": 0}, {"order": "spins opposed in all of the Co2–Cr pairs at 2.50 Å and all of the Co1–Co2 pairs at 2.50 Å", "energy_meV_per_magnetic_atom": 72}]}, "ground_state": {"method": "r²SCAN", "program": "dft", "energy_above_hull_meV_per_atom": 128}, "notes_on_the_results": {"notes": ["By their coarse meshes of k-points, the list's energies can be several meV off.", "The polarisation is averaged over about 0.1 eV, and is negative since it favours the minority spin.", "Another structure of this formula, one from Alexandria in space group P-6m2, lies 20 meV per atom below the crystal.", "Spins are opposed in all of the Co2–Cr pairs at 2.50 Å and in all of the Co1–Cr pairs at 3.54 Å.", "This is the lowest state found from 22 collinear starts. The list's distances and energies, per Cr or Co atom, are from rougher runs with fewer k-points, on the structure relaxed from parallel spins. With the full k-points, and relaxed only where that promised a gain, this state lies 9.5 meV per Cr or Co atom below parallel spins. Relaxing this order promised next to no gain, so its structure is the one to which the parallel start relaxed. The list leaves out further states, from +124 up."]}}